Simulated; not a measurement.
{"formula": "CaAl2", "space_group": "Fd-3m", "property": "relaxed structure and ground state", "method": {"name": "AM05", "program": "VASP 6.6.1", "in_general": "The crystal is relaxed with density functional theory in VASP, a plane-wave PAW code, using AM05, a GGA functional, with spin. DFT starts from a learned potential's guess (PET-MAD or PET-OMat) where that lies near the starting structure, and from the starting structure too where the guess goes far. A few collinear magnetic orders are tried wherever a moment survives, and the relaxation keeps the starting symmetry unless such an order lowers it. All this is at 0 K, for perfectly ordered crystals, without zero-point energy, spin–orbit coupling, a Hubbard U or long-range dispersion forces. VASP gives the energies, forces and stresses, and our own optimiser moves the atoms and the cell, with the stress corrected for the finite cutoff."}, "structure": {"origin_choice": 2, "cell": {"a": 7.933}, "sites": [["Ca", "8a", 0.125, 0.125, 0.125], ["Al", "16d", 0.5, 0.5, 0.5]], "relaxed_in": "AM05", "starting_structure": "a measured one from the Crystallography Open Database", "before_relaxation": {"space_group": "Fd-3m", "origin_choice": 2, "cell": {"a": 8.02}, "sites": [["Ca", "8a", 0.125, 0.125, 0.125], ["Al", "16d", 0.5, 0.5, 0.5]]}}, "values": {"volume_Å3_per_atom": 20.8, "density_g_per_cm3": 2.5, "formation_energy_eV_per_atom": -0.308, "band_gap_eV": 0.0, "magnetic_order": "none"}, "measured": ["Measured at an unlisted temperature: a = 8.020 Å (Zeitschrift für Kristallographie 100, 540, 1939; COD 1010450). Cells that old were often given in kX units, and so may be 0.2% too short. The relaxed volume is 3.2% smaller."], "notes_on_the_results": {"notes": ["Relaxed CaAl₂: space group Fd-3m, 6 atoms in the primitive cell, 20.80 Å³ per atom, 2.50 g/cm³", "Neighbours: Ca has 12 Al at 3.29 Å and 4 Ca at 3.44 Å. Al has 6 Al at 2.80 Å and 6 Ca at 3.29 Å [icosahedron].", "Formation energy: −0.308 eV per atom, from fcc Ca (space group Fm-3m) and fcc Al (space group Fm-3m).", "Magnetism: no moments survive from a start with parallel spins.", "Band gap (AM05): none, so it is a metal. The density of states at the Fermi level, averaged over about 0.1 eV, is 0.46 per eV per atom."]}, "run_times": {"this_calculation": ["VASP, AM05 single point, 2 runs (6 atoms): 9 s (4×4×4 k-mesh, spin-polarised, light settings) and 18 s (7×7×7 k-mesh) on 16 vCPUs.", "The learned potential PET-OMat, finite-difference Hessian to precondition DFT's relaxation (6 atoms): 8 s on 4 vCPUs (AMD EPYC).", "VASP, AM05 relaxation (6 atoms, 6×6×6 k-mesh, 3 steps): 18 s on 16 vCPUs (AMD EPYC).", "VASP, AM05 single point with band energies (6 atoms, 7×7×7 k-mesh, bands at 45 k-points): 29 s on 16 vCPUs (AMD EPYC).", "Together these used 20 vCPU-minutes."]}}